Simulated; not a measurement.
{"formula": "CeB6", "space_group": "Pm-3m", "property": "sound speeds, the Debye temperature, and rough estimates of the thermal conductivity", "method": {"name": "Christoffel's equation for sound, starting from the crystal as relaxed in revPBE+D3", "program": "dft", "run_in": "revPBE+D3", "by_quantity": ["Debye temperature, longitudinal speed of sound, transverse speed of sound: revPBE+D3, from the elastic constants"], "in_general": "The elastic constants, from strained cells in the ground state's own method, give the speeds and the Debye temperature. Cahill's model gives the conductivity of a glass, and Slack's formula a rough one for the crystal, with no scattering calculated and the anharmonicity guessed from Poisson's ratio. In our test on 51 measured crystals, with r²SCAN's elastic constants, Slack's was typically off by a factor of 2.6, either way. The ground state's own program gives the stresses. Our own scripts fit the elastic constants to them, and apply the published formulas."}, "values": {"longitudinal_sound_speed_of_a_polycrystal_in_km/s": 8.23, "shear_sound_speed_of_a_polycrystal_in_km/s": 4.97, "Debye_mean_of_the_sound_speeds_in_km/s": 5.28, "highest_sound_speed_in_any_direction_in_km/s": 10.02, "lowest_sound_speed_in_any_direction_in_km/s": 3.87, "acoustic_impedance_of_a_polycrystal_in_MRayl": 41.4, "Debye_temperature_from_the_elastic_constants_in_K": 738, "least_lattice_thermal_conductivity_at_300_K_by_Cahill's_model_in_W/(m_K)": 1.59, "lattice_thermal_conductivity_at_300_K_by_Slack's_formula_in_W/(m_K)": null}, "structure": {"cell": {"a": 4.076}, "sites": [["Ce", "1a", 0, 0, 0], ["B", "6f", 0.198, 0.5, 0.5]], "relaxed_in": "revPBE+D3", "starting_structure": "a measured one from the Crystallography Open Database"}, "notes_on_the_results": {"notes": ["Sound, from the elastic constants by the DFT code's revPBE+D3: in a polycrystal 8.23 km/s lengthwise and 4.97 in shear, from a bulk modulus of 175 GPa, a shear modulus of 124 GPa and a density of 5.03 g/cm³. Its acoustic impedance is 41.4 MRayl.", "The three waves' speeds in km/s are 10.02, 3.87 and 3.87 along a. Over all directions they range from 3.87 to 10.02.", "Debye temperature: 738 K, from a mean speed of 5.28 km/s, which is over the single crystal's directions and weights the slowest waves most.", "Cahill's model gives 1.59 W/(m K) at 300 K for the conductivity that its lattice would have as a glass, which is roughly the least that it could have.", "In revPBE+D3 it is a metal, whose electrons carry and scatter heat, so Slack's estimate is left out."]}, "run_times": {"this_calculation": ["revPBE+D3 relaxation in a fixed cell for the elastic constants, 5 runs (14 atoms, 2,601 k-points, spin-polarised): from 42 s (3 steps) to 2.1 min (5 steps) on 16 vCPUs, summing to 8.0 min."]}}